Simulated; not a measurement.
{"step": "Ir(acac)(CO)* → Ir(CO)* + acac*", "abbreviations": {"acac": "acetylacetonate, C5H7O2"}, "face": "Ir(111)", "about": "Part of a network of reactions for the thermal atomic layer deposition of Ir on itself. The slab was cut from the crystal at rev-vdW-DF2's lattice (a = 3.859 Å), and is 11.1 Å thick, with its lowest 67% of atoms held. In rev-vdW-DF2's tests of this slab with Cl, CO and an adatom, a finer k-mesh than the energies' moved an energy of adsorption by up to 0.02 eV (1.0%), a wider cell (where the site was the same) by 0.05 eV (2.3%), and more held layers by 0.06 eV (2.9%), where the percentages are of those energies' mean size.", "method": "Plane-wave PAW DFT in our DFT code. rev-vdW-DF2 made the structures and vibrations, from starts that learned potentials proposed, and r²SCAN+rVV10, optB88-vdW and RPBE are single points on those structures. optB88-vdW is close kin to rev-vdW-DF2, so their agreement shows little, and RPBE has no dispersion, so it binds large fragments too weakly. A star marks what is adsorbed. Each fragment is alone in its cell on a clean face, where a film that grows is crowded and rough. Energies are electronic, with no zero-point energy unless they say so. The slab is Ir150, with its lowest 100 atoms held, in a cell of 1.61 nm² by 30 Å, with a dipole correction. Its k-mesh is 2×2 shifted for structures and 3×3 shifted for energies, which are extrapolated from a Gaussian smearing of 0.2 eV. Each energy had a search for lower electronic states. rev-vdW-DF2's also tested for a magnet, and the other methods have spin only where it found one. Wavenumbers are with the slab held still, so by the reduced mass the stretch of a bond to one of its atoms is too low, by up to about half where that atom is much the lighter. Reactants and products are each at their lowest found, and apart, from runs that aren't among those timed here. Atoms count as bonded within 1.22 times the sum of their covalent radii plus 0.1 Å, and hollows of different stacking aren't told apart.", "search": "The learned potential PET-MAD began 32 scans, and refined the lowest, which it also tried at 24 other places. Another learned potential climbed from 32 copies of the lowest tops. DFT tried 2 of the lowest paths, and a lower one may exist. Moves between sites and conformers are taken to be faster than the step. One calculator jumped between all these structures, which is the likely cause of any warning on its trajectory's energy.", "known_errors": ["Against 15 barriers of small molecules on Ru, Rh, Ir and NiAl, derived from measurements (three are those of functionals that match molecular beams, one of them RPBE), the mean absolute error was 0.41 eV (46% of the mean size) in rev-vdW-DF2, 0.50 (55%) in r²SCAN+rVV10, 0.35 (39%) in optB88-vdW and 0.16 (18%) in RPBE. On average rev-vdW-DF2 put the 7 from the gas 0.56 eV (77%) too low, the 5 splittings on the surface 0.29 eV (31%) too low and the 3 recombinations 0.28 eV (22%) too high. In rev-vdW-DF2, 29 differences between them of over 0.2 eV (0.87 on average) were 58% off, and 86% had the right sign. So rev-vdW-DF2 missed our pass mark (0.2 eV and 25%, with differences under 50% off and 85% right in sign). RPBE met it. Trends between faces are barely tested. No measured case had a halogen, a precursor or a large ligand, or was on Mo or a silicide.", "In all 26 whole reactions that were checked against tabulated enthalpies (of metal halides, carbonyls and RuO₄), all four methods put the way from the gaseous precursor to the film too far uphill, by a mean 1.6 to 1.9 eV a molecule (47% to 57% of the mean size). Their spread doesn't show this error, and how it's shared among the steps is unknown.", "A random 162 steps were searched again on PET-MAD alone, about three times as hard and from another seed. In rev-vdW-DF2 its top was over 0.1 eV lower (about 14% of a typical barrier) in 24, and that much higher in 11. Only 10 of the lower ones were converged saddles that lead to the products, and those were at most 0.5 eV lower.", "As a test of the program alone, VASP made r²SCAN+rVV10 single points on the same structures for 1099 steps of smaller fragments without spin. Its barriers differed from our DFT code's by a mean 0.004 eV (0.6% of their mean size), and by at most 0.03."], "outcome": "The top is a saddle that was converged on DFT's forces, with a negative curvature along its mode. DFT relaxations from its two sides gave the structures before and after it. Those could stop at 0.05 eV/Å, so either may be a shelf and no true minimum.", "top_above_the_reactants_eV": {"rev-vdW-DF2": 0.75, "r²SCAN+rVV10": 0.64, "optB88-vdW": 0.78, "RPBE": 1.25, "range": "0.61 eV, 71% of their mean size (0.14 eV without RPBE)"}, "reaction_energy_eV": {"rev-vdW-DF2": 0.37, "r²SCAN+rVV10": 0.31, "optB88-vdW": 0.47, "RPBE": 0.86, "range": "0.55 eV, 109% of their mean size (0.16 eV without RPBE)", "signs": "agree"}, "rates": {"about": "By transition-state theory, at kT/h over the highest in free energy of the top and the two sides, with no tunnelling, diffusion or count of equivalent paths. Where two fragments meet, a constant is per site, and is to be multiplied by both coverages. The adsorbate's atoms vibrate harmonically on a rigid slab, with imaginary modes and those under 50 cm⁻¹ raised to that, which understates the entropy of what is loosely bound.", "°C": [200, 300, 400], "forward": {"rev-vdW-DF2_zero_point_change_to_the_top_eV": -0.06, "rev-vdW-DF2_prefactor_over_the_top_at_300_°C_per_s": "1.4e+12", "log10_rate_constant_per_s": {"rev-vdW-DF2": [4.7, 6.0, 7.0], "r²SCAN+rVV10": [6.0, 7.1, 7.9], "optB88-vdW": [4.4, 5.8, 6.8], "RPBE": [-0.5, 1.7, 3.3], "range": [6.5, 5.4, 4.6], "range_without_RPBE": [1.6, 1.3, 1.1]}}, "backward": {"rev-vdW-DF2_zero_point_change_to_the_top_eV": -0.02, "rev-vdW-DF2_prefactor_over_the_top_at_300_°C_per_s": "1.1e+13", "log10_rate_constant_per_s": {"rev-vdW-DF2": [9.2, 9.9, 10.4], "r²SCAN+rVV10": [9.8, 10.4, 10.8], "optB88-vdW": [9.9, 10.5, 10.9], "RPBE": [9.1, 9.8, 10.3], "range": [0.8, 0.7, 0.6], "range_without_RPBE": [0.7, 0.6, 0.5]}}}, "in_rev-vdW-DF2": {"apart": {"Ir(acac)(CO)*": "Ir to 3 Ir; C to 1 Ir", "Ir(CO)*": "Ir to 3 Ir", "acac*": "O to 1 Ir (×2); C to 1 Ir (×2)"}, "along_the_path": {"before": {"eV_against_the_top_on_the_structures_mesh": -0.38, "parting_Ir1–O15_Å": 2.17, "bonded": "Ir to 3 Ir; O to 1 Ir; C to 1 Ir"}, "top": {"eV_against_the_top_on_the_structures_mesh": 0.0, "parting_Ir1–O15_Å": 2.97, "bonded": "Ir to 3 Ir; O to 1 Ir (×2); C to 1 Ir"}, "after": {"eV_against_the_top_on_the_structures_mesh": 0.0, "parting_Ir1–O15_Å": 3.13, "bonded": "Ir to 3 Ir; O to 1 Ir (×2); C to 1 Ir"}}, "at_the_top": {"bonds_to_the_slab_Å": {"Ir1–Ir(s)": [2.52, 2.54, 2.63], "O7–Ir(s)": [2.13], "C8–Ir(s)": [2.13], "O15–Ir(s)": [2.32]}, "own_bonds_Å": {"C2–C6": 1.5, "C6–O7": 1.25, "C6–C8": 1.5, "C8–C10": 1.49, "C10–C11": 1.5, "C10–O15": 1.27, "Ir1–C16": 1.84, "C16–O17": 1.17}, "bader_charge_e": -0.29, "bader_charges_e": {"Ir1": 0.2, "C2": 0.01, "C6": 0.87, "O7": -1.06, "C8": -0.14, "C10": 0.82, "C11": -0.0, "O15": -1.1, "C16": 0.88, "O17": -1.11}, "work_function_eV": {"clean": 5.75, "with_it": 4.86}, "d_band_centre_of_the_bonded_atoms_when_clean_eV": -2.13, "largest_move_of_a_slab_atom_Å": 0.1, "wavenumbers_cm-1": "19 42 55 77 82 86 105 116 125 140 155 185 193 195 226 269 378 424 448 455 472 516 565 584 637 783 888 903 950 964 986 1001 1136 1185 1268 1330 1335 1380 1402 1413 1417 1437 1543 1935 2885 2907 2943 2986 2997 3049 3072", "structure_Å": "Ir1 0.00 0.00 2.00; C2 -2.90 -1.57 4.27; H3 -3.43 -2.37 4.82; H4 -3.28 -0.59 4.59; H5 -1.83 -1.66 4.51; C6 -3.11 -1.77 2.80; O7 -3.80 -0.93 2.18; C8 -2.66 -3.07 2.20; H9 -3.44 -3.78 2.54; C10 -1.32 -3.60 2.54; C11 -1.22 -4.93 3.24; H12 -2.03 -5.61 2.95; H13 -1.33 -4.73 4.32; H14 -0.24 -5.39 3.07; O15 -0.25 -2.94 2.34; C16 -0.95 0.87 3.31; O17 -1.55 1.49 4.10; Ir(s) 1.51 -0.87 0.03; Ir(s) 0.08 1.60 0.05; Ir(s) -1.32 -0.83 -0.01; Ir(s) -4.04 -0.84 0.07; Ir(s) -2.68 -3.22 0.08; Ir(s) 0.08 -3.20 0.05"}}, "notes": ["Whatever has over nine atoms other than H is in a wider cell than the rest. Each energy is taken against its own cell's clean slab."], "doubts": ["Some of these results are doubtful; see the notes after them."], "notes_on_the_results": {"doubts": ["On a rigid slab the saddle has no imaginary mode, so its lowest one is left out of the rates."]}, "run_times": ["a search for a fragment's poses with the learned potential PET-MAD (167 atoms): 1,872 s on 16 vCPUs (AMD EPYC).", "a search for a step's saddles with the learned potential PET-MAD (167 atoms): 2,943 s on 16 vCPUs (AMD EPYC).", "rev-vdW-DF2 search for a saddle and its ends in our DFT code, with the learned potential PET-MAD choosing the steps, 2 runs (167 atoms): 698 to 3,091 s each on 16 vCPUs (AMD EPYC).", "rev-vdW-DF2 relaxation of a slab in our DFT code (150 atoms): 177 s on 16 vCPUs (AMD EPYC).", "a run of our DFT code that needed more memory, 2 runs (150 to 167 atoms): 260 to 367 s each on 16 vCPUs (AMD EPYC).", "rev-vdW-DF2 single point on a slab in our DFT code, with a search for lower electronic states, 2 runs (150 to 167 atoms): 962 s each on 32 vCPUs (AMD EPYC).", "r²SCAN+rVV10 single point on a slab in our DFT code, with a search for lower electronic states, 2 runs (150 to 167 atoms): 475 to 829 s each on 16 vCPUs (AMD EPYC).", "optB88-vdW single point on a slab in our DFT code, with a search for lower electronic states, 2 runs (150 to 167 atoms): 189 to 290 s each on 16 vCPUs (AMD EPYC).", "RPBE single point on a slab in our DFT code, with a search for lower electronic states, 2 runs (150 to 167 atoms): 123 to 261 s each on 16 vCPUs (AMD EPYC).", "rev-vdW-DF2 single point on a slab in our DFT code, with a search for lower electronic states (150 atoms): 111 s on 16 vCPUs (AMD EPYC).", "searches for saddles and their ends with a learned potential, and not DFT (167 atoms): 12 s on one shared H100.", "rev-vdW-DF2 force constants of an adsorbate by finite differences in our DFT code, 3 runs (167 atoms): 1,771 to 2,893 s each on 16 vCPUs (AMD EPYC)."]}